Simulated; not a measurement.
{"formula": "BaPb(BO3)2", "space_group": "R-3", "property": "spin–orbit splittings at the band edges", "method": {"name": "r²SCAN with spin–orbit coupling", "program": "dft", "known_error": "In our tests on 11 semiconductors with no atom heavier than tellurium, r²SCAN's split-off energies were typically 5% under the measured ones (in Carrier and Wei, arXiv:cond-mat/0403409), while its gaps are usually too narrow, and its spin splittings have had only one test against measurement (Sakano et al., arXiv:1205.3005)."}, "notes": ["The bands, and so the gap, were made self-consistent with spin–orbit coupling, with no atom moved.", "The crystal has an inversion, which with time reversal keeps every level twofold, so no band's spins are split.", "Coordinates of k are in the reciprocal axes of the conventional cell.", "The remaining notes are on the crystal's structure and ground state.", "The gap in r²SCAN is typically 20 to 30% too narrow, by our tests."], "structure": {"cell": {"a": 5.111, "c": 18.206}, "sites": [["Ba", "3a", 0, 0, 0], ["Pb", "3b", 0, 0, 0.5], ["B", "6c", 0, 0, 0.2329], ["O", "18f", 0.0438, 0.2883, 0.2369]], "relaxed_in": "r²SCAN", "starting_structure": "a calculated one, made by putting other elements into a structure from the Materials Project or the Crystallography Open Database and relaxing it with the learned potential PET-OMat"}, "values": {"r²SCAN_gap_without_the_coupling_eV": 2.51, "r²SCAN_gap_with_the_coupling_eV": 2.53, "valence_top_at": "zone-boundary point k = (0.5, 0, 0.5)", "conduction_bottom_at": "Γ", "valence_spin_splitting_meV": 0, "valence_spin_splitting_coefficient_α_eV_Å": 0, "conduction_spin_splitting_meV": 0, "conduction_spin_splitting_coefficient_α_eV_Å": 0}, "ground_state": {"method": "r²SCAN", "program": "dft", "energy_above_hull_meV_per_atom": 0, "magnetic_order": "none"}, "notes_on_the_results": {"notes": ["Without the coupling, neither edge is a threefold level that lies clear of the other bands, so no split-off energy is given."]}, "run_times": {"this_property": ["r²SCAN+SOC single point with band energies (10 atoms, 81 k-points, with a search for the band edges over many further k-points): 5 s on 16 vCPUs (AMD EPYC)."]}}